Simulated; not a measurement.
{"series": "Sb on Ga's site in α-Ga2O3, at each charge, as a scatterer of heat", "what_changes": "the charge", "about": "These values are gathered from the members' own records, and the series may have further members that aren't given here. A pair of members is compared in the methods that have both. The methods disagree on it if two put it in opposite orders, each by more than any stated margin, and it's otherwise too close to tell if one is within that margin. Signs are counted likewise. A percentage is null where the mean size is within the margin. Agreement between methods doesn't show that they're right.", "quantities": [{"quantity": "the thermal resistivity that 1e20 defects per cm³ add at 300 K, in m K/kW", "methods_and_checks": ["Each value is from VASP's force constants in that method, our T-matrix for one defect, and phono3py's Boltzmann equation, with our own sum over the three lowest branches. HSE06 and PBEsol take part of their force constants from r²SCAN, so the three aren't independent. Scattering by free carriers is left out, and for dopants that give them the measured added resistivity is typically four times r²SCAN's. For other impurities r²SCAN's is typically off by a factor of 1.6, either way. Both missed our pass mark of 1.5. Defects nearly always lower the conductivity, so the tally of signs says little here."], "members": [{"member": "a charge of +2", "r²SCAN": 4.29, "HSE06": 4.47, "PBEsol": 4.46}, {"member": "a charge of 0", "r²SCAN": 10.1, "HSE06": 11.3, "PBEsol": 11.0}], "agreement": {"all methods": {"on_each_member's_sign": {"agree": 2, "disagree": 0}, "on_each_pair's_order": {"agree": 1, "disagree": 0}}, "HSE06 against r²SCAN": {"on_each_member's_sign": {"agree": 2, "disagree": 0}, "on_each_pair's_order": {"agree": 1, "disagree": 0}, "mean_difference": 0.69, "mean_absolute_difference_as_percent_of_the_mean_size": 9.6, "mean_absolute_difference_in_changes_between_members_as_percent_of_their_mean_size": 17.6}, "PBEsol against r²SCAN": {"on_each_member's_sign": {"agree": 2, "disagree": 0}, "on_each_pair's_order": {"agree": 1, "disagree": 0}, "mean_difference": 0.535, "mean_absolute_difference_as_percent_of_the_mean_size": 7.4, "mean_absolute_difference_in_changes_between_members_as_percent_of_their_mean_size": 12.6}}}, {"quantity": "the fall in the conductivity, as a mean over directions, at 300 K with 1e20 defects per cm³, in per cent", "methods_and_checks": ["Each value is from VASP's force constants in that method, our T-matrix for one defect, and phono3py's Boltzmann equation, with our own sum over the three lowest branches. HSE06 and PBEsol take part of their force constants from r²SCAN, so the three aren't independent. Scattering by free carriers is left out, and for dopants that give them the measured added resistivity is typically four times r²SCAN's. For other impurities r²SCAN's is typically off by a factor of 1.6, either way. Both missed our pass mark of 1.5. Defects nearly always lower the conductivity, so the tally of signs says little here."], "members": [{"member": "a charge of +2", "r²SCAN": 6.5, "HSE06": 6.1, "PBEsol": 6.3}, {"member": "a charge of 0", "r²SCAN": 14.1, "HSE06": 14.1, "PBEsol": 14.2}], "agreement": {"margin": 1.0, "all methods": {"on_each_member's_sign": {"agree": 2, "disagree": 0}, "on_each_pair's_order": {"agree": 1, "disagree": 0}}, "HSE06 against r²SCAN": {"on_each_member's_sign": {"agree": 2, "disagree": 0}, "on_each_pair's_order": {"agree": 1, "disagree": 0}, "mean_difference": -0.2, "mean_absolute_difference_as_percent_of_the_mean_size": 1.9, "mean_absolute_difference_in_changes_between_members_as_percent_of_their_mean_size": 5.3}, "PBEsol against r²SCAN": {"on_each_member's_sign": {"agree": 2, "disagree": 0}, "on_each_pair's_order": {"agree": 1, "disagree": 0}, "mean_difference": -0.05, "mean_absolute_difference_as_percent_of_the_mean_size": 1.5, "mean_absolute_difference_in_changes_between_members_as_percent_of_their_mean_size": 3.9}}}, {"quantity": "the guest's mean stiffness against being moved alone, as a change in per cent from that of the atom that it replaces", "methods_and_checks": ["Each value is from VASP's force constants in that method, our T-matrix for one defect, and phono3py's Boltzmann equation, with our own sum over the three lowest branches. HSE06 and PBEsol take part of their force constants from r²SCAN, so the three aren't independent. Scattering by free carriers is left out, and for dopants that give them the measured added resistivity is typically four times r²SCAN's. For other impurities r²SCAN's is typically off by a factor of 1.6, either way. Both missed our pass mark of 1.5."], "members": [{"member": "a charge of +2", "r²SCAN": 122.0, "HSE06": 137.0, "PBEsol": 125.0}, {"member": "a charge of 0", "r²SCAN": -6.0, "HSE06": -5.0, "PBEsol": 0.0}], "agreement": {"margin": 2.0, "all methods": {"on_each_member's_sign": {"agree": 1, "disagree": 0, "too_close_to_tell": 1}, "on_each_pair's_order": {"agree": 1, "disagree": 0}}, "HSE06 against r²SCAN": {"on_each_member's_sign": {"agree": 2, "disagree": 0}, "on_each_pair's_order": {"agree": 1, "disagree": 0}, "mean_difference": 8.0, "mean_absolute_difference_as_percent_of_the_mean_size": 12.5, "mean_absolute_difference_in_changes_between_members_as_percent_of_their_mean_size": 10.9}, "PBEsol against r²SCAN": {"on_each_member's_sign": {"agree": 1, "disagree": 0, "too_close_to_tell": 1}, "on_each_pair's_order": {"agree": 1, "disagree": 0}, "mean_difference": 4.5, "mean_absolute_difference_as_percent_of_the_mean_size": 7.0, "mean_absolute_difference_in_changes_between_members_as_percent_of_their_mean_size": 2.3}}}]}